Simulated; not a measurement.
{"formula": "IrP2", "space_group": "P2_1/c", "property": "self-trapping of a carrier as a small polaron", "of": {"carrier": "electron"}, "method": {"name": "r²SCAN supercell at one k-point, searched from several distortions in PBEsol, with the carrier's self-interaction avoided by taking its energy from an orbital of the distorted, neutral cell and its forces from a run with a twentieth of it", "program": "VASP 6.6.1, with our DFT code for the permittivities", "known_error": "In 34 cases in oxides and halides, of which only three were free holes, it agreed with measurement on whether a carrier traps itself."}, "notes": ["A starting distortion around a single atom was calculated for Ir, and for no other element.", "The values leave out spin–orbit coupling."], "values": {"trapping_energy_eV": 0.0}, "structure": {"cell": {"a": 5.771, "b": 5.806, "c": 5.87, "beta": 111.32}, "sites": [["Ir", "4e", 0.2278, 0.0011, 0.2085], ["P", "4e", 0.1654, 0.1235, 0.8119], ["P", "4e", 0.3422, 0.6183, 0.1298]], "relaxed_in": "r²SCAN", "starting_structure": "a calculated one from the Materials Project"}, "ground_state": {"method": "r²SCAN", "program": "our DFT code", "energy_above_hull_meV_per_atom": 0, "magnetic_order": "none"}, "notes_on_the_results": {"notes": ["The supercell has 72 atoms, and its images lie 11.0 Å apart. In that cell, at one mean-value k-point, away from Γ, VASP relaxed three starting distortions with PBEsol, in which none bound the electron, and then the likeliest of them with r²SCAN. In r²SCAN, at that k-point, the undistorted cell's lowest empty orbital is 74% on Ir and 26% on P, counting only what lies within spheres about the atoms, which would miss much of it if it is s-like.", "No self-trapped electron was found. From the likeliest starting structure it spread too far to count as localised in both functionals, even when the forces that it exerts on the atoms were artificially increased. So the trapping energy is given as 0. A large polaron, wider than the cell, isn't ruled out.", "The remaining notes are on the crystal's structure and ground state.", "At its size, the gap in r²SCAN is typically 20 to 40% too narrow, by our tests, and can be under half the real one."]}, "run_times": {"this_property": ["Our DFT code, r²SCAN single point (12 atoms, 48 k-points): 7 s on 4 vCPUs (AMD EPYC).", "Our DFT code, r²SCAN DFPT Γ-point phonons, permittivity and Born charges with their ground state (12 atoms, 80 k-points, further k-points of its own for the field's response): 34 s on 16 vCPUs (AMD EPYC)."]}}